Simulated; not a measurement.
{"material": "an amorphous solid of 48.0% SiO₂, 52.0% PbO by moles", "nominal_atomic_percent": {"O": 59.68, "Pb": 20.97, "Si": 19.35}, "how_its_cells_were_made": "The learned potential PET-MAD-S 1.6 cooled 6 melts of about 100 atoms (starting temperature 3800 to 4300 K) at 83 to 96 K/ps, with its pressure corrected to DFT's, to 45% of their starting temperature, and then to 300 K in a few ps. VASP, in r²SCAN+rVV10 without spin, then relaxed each glass's atoms and volume at 0 K. Springs kept the hot anions from pairing. So fast a quench leaves more disorder than a real glass has, and the composition may really crystallise or unmix.", "cell": "Number 1 of 6. One cell's values scatter about the glass's.", "atoms_in_the_cell": {"O": 59, "Pb": 21, "Si": 19}, "structure": {"method": "A learned potential's quench, last relaxed in r²SCAN+rVV10 by our DFT code.", "cubic_cell_side_angstrom": 11.667, "positions_angstrom": {"O": [[9.74, 3.64, 3.54], [9.02, 7.74, 8.87], [8.9, 5.38, 5.41], [7.17, 0.76, 0.5], [4.98, 10.86, 0.29], [11.64, 6.8, 1.52], [5.41, 0.64, 2.48], [11.24, 5.68, 4.31], [6.18, 11.13, 8.77], [8.11, 1.03, 3.78], [6.25, 5.37, 5.17], [4.96, 1.34, 7.31], [7.39, 5.91, 7.52], [1.11, 9.12, 11.42], [3.44, 3.33, 8.53], [10.46, 9.65, 10.13], [10.07, 0.03, 5.55], [7.98, 9.0, 11.0], [9.28, 10.17, 3.96], [2.61, 0.77, 8.15], [1.01, 2.05, 3.46], [6.6, 5.96, 0.35], [1.27, 5.35, 6.2], [1.1, 10.72, 9.33], [1.0, 1.57, 10.07], [4.72, 10.3, 6.73], [1.88, 4.46, 3.81], [0.71, 3.64, 8.19], [2.85, 7.99, 1.89], [9.27, 9.19, 6.55], [1.76, 2.8, 5.86], [6.87, 10.15, 1.97], [10.49, 5.38, 8.63], [0.66, 8.1, 9.0], [9.05, 7.75, 1.95], [6.84, 0.07, 6.15], [1.87, 7.09, 4.23], [10.9, 3.66, 5.99], [5.11, 7.78, 9.15], [4.48, 6.85, 3.74], [6.3, 3.87, 10.38], [0.67, 0.86, 1.07], [1.22, 11.08, 3.19], [9.75, 2.5, 0.77], [11.61, 9.45, 5.4], [7.48, 3.4, 6.49], [5.36, 3.77, 1.25], [10.02, 7.3, 11.18], [11.63, 0.77, 7.68], [3.36, 9.25, 4.17], [3.61, 2.42, 3.95], [4.43, 6.83, 6.42], [10.08, 2.93, 9.41], [9.43, 5.35, 1.21], [10.53, 0.65, 2.97], [4.49, 1.36, 9.91], [6.45, 8.0, 5.08], [4.27, 5.41, 10.93], [0.33, 4.41, 10.66]], "Pb": [[6.89, 1.66, 10.05], [10.64, 0.99, 11.14], [9.65, 1.68, 7.42], [7.97, 2.59, 2.0], [7.25, 8.46, 7.44], [3.94, 2.1, 1.76], [6.28, 2.04, 5.06], [10.93, 7.38, 7.37], [5.73, 8.03, 11.33], [8.97, 9.92, 1.4], [11.2, 3.93, 1.62], [1.65, 6.9, 0.11], [3.54, 8.43, 7.64], [4.22, 10.77, 9.92], [8.49, 5.45, 9.63], [7.56, 6.01, 2.45], [4.95, 5.31, 8.63], [5.74, 10.08, 4.37], [2.44, 10.27, 1.33], [2.35, 3.33, 10.69], [1.79, 10.66, 5.32]], "Si": [[5.38, 6.78, 5.12], [0.43, 9.38, 9.95], [10.14, 4.54, 4.78], [3.14, 7.8, 3.48], [3.85, 1.8, 8.44], [5.7, 11.48, 7.26], [9.32, 8.48, 10.28], [1.18, 5.7, 4.59], [10.1, 6.83, 1.08], [5.58, 4.7, 11.61], [0.77, 3.84, 6.61], [6.12, 11.43, 1.3], [0.45, 0.74, 2.65], [9.42, 0.18, 4.04], [7.5, 4.98, 6.19], [11.21, 4.09, 9.29], [2.13, 2.9, 4.27], [10.1, 9.98, 5.45], [1.1, 0.6, 8.78]]}}, "density": {"method": "The volume that VASP's r²SCAN+rVV10 gave after the learned potential's quench.", "known_error": "It was 4% from the measured density (root mean square) in 45 oxide glasses and dense films.", "g_per_cm3": 6.09}, "thermal_conductivity": {"method": "Calculated by the harmonic theory of Allen and Feldman, in r²SCAN+rVV10 without spin, by our plane-wave PAW DFT code. That relaxed the cell's atoms again at its volume, to 0.003 eV/Å, and found its force constants by perturbation theory, at 500 eV and Γ. They were interpolated to 4×4×4 wavevectors, with the long-ranged forces of the Born charges. A mode's diffusivity sums its couplings to the others by the heat flux, and we gave that sum's delta function a Gaussian's standard deviation of 1.1 meV, which is four spacings of the lower half of the modes. The modes have Bose–Einstein statistics, and the structure is frozen at every temperature. Anharmonicity, the long free paths of sound waves, any electrons' heat and a film's interfaces are left out.", "known_error": "It usually reads low, and it failed its check on films. For about 55 bulk oxide glasses at room temperature, it gave a median 0.8 of the measured value, and 0.65 to 1.1 for eight in ten. About a quarter of those were measured as diffusivities, which we multiplied by our own heat capacities. For 19 oxide and nitride films the median was 0.8 too, but that range was 0.5 to 1.6, and it predicted the changes between one laboratory's films no better than assuming none. In–Zn and In–Ga–Zn oxides read 0.45 to 0.75, and no oxide of Hf or Zr could be checked. Other temperatures are nearly unchecked, and the cold values can be much lower still, as Si₃N₄'s was at 100 K.", "cautions": ["Some of these results are doubtful; see the notes after them."], "at_300_k_w_per_m_k": 0.408, "along_x_y_and_z_at_300_k_w_per_m_k": [0.412, 0.42, 0.393], "by_temperature_w_per_m_k": {"100 K": 0.254, "150 K": 0.315, "200 K": 0.357, "250 K": 0.387, "300 K": 0.408, "400 K": 0.438, "500 K": 0.456, "600 K": 0.467}, "notes_on_the_results": {"cautions": ["In this cell, some interpolated modes away from Γ are imaginary, and are left out."]}}, "dielectric_response": {"method": "Perturbation theory in r²SCAN+rVV10 by our DFT code, on a shifted 2×2×2 mesh, with the ions' part from the harmonic modes at Γ. One soft mode can dominate that part in a cell.", "known_error": "These weren't themselves checked against measurements. In 356 oxide cells both constants were a median 2% above those of a method in VASP, whose static constant erred by about 25% against measured oxides. That one was 1.6 to 1.8 times too high for five of nine films with much La or Zr, and only 0.4 to 0.6 of the four highest measured constants, those of Nb₂O₅, SrTa₂O₆, LaLuO₃ and a bismuth borate.", "electronic_dielectric_constant": 3.72, "static_dielectric_constant": 15.7, "mean_born_charges_e": {"O": -2.08, "Pb": 2.88, "Si": 3.26}}, "run_times": ["r²SCAN+rVV10 relaxation, perturbation theory with a field and Allen–Feldman sums in our DFT code (99 atoms): 766 s on 16 vCPUs (AMD EPYC)."]}